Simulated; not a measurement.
{"material": "amorphous Sc₀.₈Ti₀.₂O₁.₆ on monolayer MoTe₂", "family": "amorphous insulators on monolayer channels", "design": {"channel": "MoTe2", "host": "Sc", "guest": "Ti", "share": 0.2, "nitrogen": 0}, "what": "one periodic stack of amorphous Sc₀.₈Ti₀.₂O₁.₆ and monolayer MoTe₂, with two interfaces", "formula": "Mo12Sc44Ti11H8O92Te24", "method": "A stack is periodic, with one perfect trigonal prismatic sheet of 12 formula units between the two faces of a film of the insulator. The film was melted and quenched alone by the learned potential PET-MAD, with every mass set to 25 u, and four hydrogens on each face, which extra anions balance (two H₂O in an oxide). Restraints kept it within 21 Å, the anions apart, and each hydrogen on an anion near its face. That potential, with D3's dispersion, laid the sheet on the film and set the stack's height. Then r²SCAN+rVV10 relaxed its atoms for up to about eight steps at Γ, and r²SCAN at one other k-point lined up the sheet and the film's middle by the potentials at their atoms. The insulator's edges are medians over 6 cells of the glass alone, which PET-MAD quenched and r²SCAN relaxed. They are from PBE0 with 1/ε∞ of exact exchange, in one snapshot of PET-MAD's zero-point and 300 K vibrations. The sheet is cut from the 2H crystal, as r²SCAN+rVV10 relaxes that. Its edges are the free sheet's in HSE06, each moved as spin–orbit coupling moves r²SCAN's. The code is our DFT code, but for the crystal, the spin–orbit shifts and the glass's ε∞, which are VASP's.", "check_against_measurements": {"summary": "This method failed its check, against 20 barriers for holes by photoemission on MoS₂ and WS₂ of one or more layers. A change of insulator was 1.31 eV off (root mean square), where 0.5 was allowed and predicting no change gives 1.28. The values were 1.0 eV off, and the worst, one each of TiO₂ and ZnO, 2.5 eV. Three changes of channel on silica were 0.95 eV off, against 0.57. Six conduction edges by internal photoemission were from 0.4 eV too low to 1.4 eV too high. These figures are from before hydrogen was tethered to the anions in the melt. The channel's gap, which the barrier for electrons subtracts, is unchecked, as are the density, the permittivity and the bonds.", "properties": {}}, "caveats": ["The barriers rest on the dipoles of the film's faces, which the potential and the assumed amount of hydrogen set, and the standard errors leave that out. The potential feels no long-range field, and nothing keeps a film unpolarised. So a stack's barriers are for the film's middle, between faces whose own can differ by 2 eV. An insulator that is grown on a sheet may meet it quite differently, and its screening of the sheet's gap isn't included.", "A stack has a gap if r²SCAN gives it over 0.3 eV at its one k-point. The others are averaged in, and the mean is unsound if they are the majority.", "By our own rule, a cell is partly crystallised if its cations' strongest Bragg peak is over half a perfect crystal's. Glassy ones have 0.15 to 0.4 of it, and some lie between.", "The hybrid's gaps of these glasses can miss those of real films by about 2 eV either way. Silica's is 9.9 eV against a measured 8.9 (Afanas'ev and Stesmans, 2000).", "The quick quench leaves defects in some films, such as molecules of water, or silicon with under four anions."], "this_stack": {"electron_barrier_ev": 2.02, "hole_barrier_ev": 2.142, "r2scan_gap_at_one_k_point_ev": 1.483}, "mean_of_all_stacks": {"electron_barrier_ev": 1.761, "hole_barrier_ev": 2.401, "percent_with_a_gap": 100.0}, "partly_crystallised": false, "strongest_bragg_peak_of_the_cations": 0.181, "closest_pair_across_without_hydrogen": {"atoms": "Te–O", "angstrom": 3.08}, "hydrogens_on_no_anion": 0, "quench_ps": 13.8, "structure_from_learned_potential": {"lattice_angstrom": [[12.271, 0.0, 0.0], [-6.135, 10.627, 0.0], [0.0, 0.0, 22.804]], "sites_fractional": [["Mo", 0.1182, 0.6219, 0.0844], ["Te", 0.7858, 0.2898, 0.0055], ["Te", 0.7848, 0.2873, 0.1641], ["Mo", 0.2847, 0.9554, 0.085], ["Te", 0.9509, 0.6225, 0.0067], ["Te", 0.9533, 0.6217, 0.1646], ["Mo", 0.1171, 0.1217, 0.0865], ["Te", 0.786, 0.7885, 0.0075], ["Te", 0.7887, 0.7904, 0.1623], ["Mo", 0.2804, 0.4512, 0.0845], ["Te", 0.9521, 0.1215, 0.006], ["Te", 0.9498, 0.1228, 0.1645], ["Mo", 0.4502, 0.7906, 0.084], ["Te", 0.1174, 0.4548, 0.0049], ["Te", 0.117, 0.4546, 0.1631], ["Mo", 0.4486, 0.2859, 0.0877], ["Te", 0.1176, 0.9562, 0.0064], ["Te", 0.1197, 0.956, 0.1645], ["Mo", 0.6185, 0.6215, 0.0858], ["Te", 0.2827, 0.2852, 0.0076], ["Te", 0.2827, 0.2886, 0.1655], ["Mo", 0.7847, 0.9564, 0.085], ["Te", 0.4494, 0.6201, 0.0081], ["Te", 0.4475, 0.621, 0.1606], ["Mo", 0.6186, 0.1231, 0.0845], ["Te", 0.2838, 0.7892, 0.005], ["Te", 0.2842, 0.7881, 0.1633], ["Mo", 0.7863, 0.455, 0.0862], ["Te", 0.4507, 0.1222, 0.0065], ["Te", 0.4517, 0.1197, 0.1647], ["Mo", 0.9542, 0.7889, 0.0857], ["Te", 0.6156, 0.4512, 0.0101], ["Te", 0.6187, 0.4555, 0.1656], ["Mo", 0.9512, 0.2887, 0.0845], ["Te", 0.6186, 0.9559, 0.0057], ["Te", 0.6169, 0.9557, 0.1631], ["Sc", 0.2292, 0.9609, 0.6919], ["O", 0.6552, 0.5899, 0.6679], ["Sc", 0.6987, 0.7046, 0.4683], ["O", 0.3024, 0.2207, 0.6264], ["O", 0.4341, 0.2178, 0.5345], ["Sc", 0.9564, 0.2706, 0.6589], ["O", 0.8932, 0.2741, 0.8396], ["O", 0.7484, 0.4271, 0.3665], ["O", 0.5264, 0.4203, 0.3381], ["O", 0.6683, 0.5405, 0.8729], ["O", 0.6119, 0.7384, 0.8941], ["Sc", 0.0136, 0.7456, 0.4101], ["O", 0.1231, 0.6453, 0.3086], ["Sc", 0.2478, 0.1041, 0.5454], ["O", 0.9027, 0.6523, 0.3392], ["O", 0.4831, 0.8011, 0.7357], ["O", 0.2475, 0.982, 0.6076], ["Sc", 0.0555, 0.3655, 0.7908], ["O", 0.0152, 0.9581, 0.6983], ["O", 0.6057, 0.2822, 0.4566], ["Sc", 0.292, 0.3132, 0.816], ["O", 0.8197, 0.919, 0.5353], ["Ti", 0.2358, 0.0157, 0.842], ["O", 0.7892, 0.2874, 0.6293], ["Ti", 0.2491, 0.0156, 0.4132], ["Sc", 0.5662, 0.2749, 0.3672], ["O", 0.9352, 0.5491, 0.8673], ["Sc", 0.8278, 0.2105, 0.3368], ["O", 0.0818, 0.8068, 0.4986], ["O", 0.0015, 0.2152, 0.341], ["Sc", 0.7968, 0.4147, 0.4557], ["O", 0.9843, 0.562, 0.4309], ["Sc", 0.3786, 0.8155, 0.6161], ["O", 0.6606, 0.6634, 0.5578], ["O", 0.0605, 0.9874, 0.5591], ["O", 0.3159, 0.0049, 0.4861], ["O", 0.0317, 0.4774, 0.6197], ["O", 0.3667, 0.8841, 0.302], ["O", 0.9384, 0.4005, 0.7239], ["Sc", 0.5094, 0.3467, 0.8811], ["O", 0.5926, 0.7567, 0.2672], ["O", 0.5677, 0.0386, 0.7877], ["Sc", 0.0867, 0.1777, 0.4127], ["O", 0.8615, 0.5323, 0.659], ["Ti", 0.4242, 0.9089, 0.7578], ["O", 0.8939, 0.3535, 0.5172], ["O", 0.3477, 0.6434, 0.8616], ["Ti", 0.265, 0.3113, 0.6781], ["O", 0.2132, 0.2004, 0.7413], ["O", 0.5371, 0.6288, 0.791], ["Ti", 0.7715, 0.3869, 0.7096], ["Sc", 0.783, 0.1353, 0.7774], ["Ti", 0.6381, 0.8325, 0.3389], ["O", 0.1974, 0.5084, 0.5165], ["O", 0.3754, 0.9271, 0.6836], ["O", 0.1372, 0.4817, 0.3778], ["O", 0.706, 0.0815, 0.5343], ["Ti", 0.4775, 0.6044, 0.8653], ["O", 0.7782, 0.706, 0.7647], ["O", 0.71, 0.006, 0.3342], ["O", 0.4118, 0.5322, 0.4116], ["Sc", 0.3116, 0.6262, 0.7616], ["O", 0.7465, 0.0959, 0.6886], ["Sc", 0.7631, 0.5967, 0.6005], ["O", 0.5871, 0.4231, 0.587], ["O", 0.2511, 0.4362, 0.776], ["Sc", 0.6623, 0.9069, 0.703], ["Sc", 0.9284, 0.7668, 0.7058], ["O", 0.4175, 0.6559, 0.5911], ["O", 0.4905, 0.8144, 0.3655], ["O", 0.3276, 0.1779, 0.8725], ["Ti", 0.3858, 0.4412, 0.3494], ["O", 0.0848, 0.9933, 0.8216], ["Sc", 0.6, 0.5212, 0.7448], ["O", 0.6872, 0.7341, 0.3757], ["Sc", 0.0867, 0.8193, 0.5857], ["Sc", 0.7194, 0.5743, 0.362], ["Sc", 0.4886, 0.2542, 0.6217], ["Ti", 0.1091, 0.3772, 0.3186], ["Sc", 0.2498, 0.809, 0.4943], ["O", 0.1001, 0.2312, 0.8393], ["O", 0.1236, 0.5585, 0.784], ["O", 0.4193, 0.4457, 0.6859], ["O", 0.0485, 0.2645, 0.4743], ["Sc", 0.649, 0.8249, 0.5719], ["Sc", 0.5032, 0.54, 0.6083], ["O", 0.3282, 0.7171, 0.449], ["Ti", 0.6734, 0.0991, 0.6103], ["Sc", 0.0626, 0.5931, 0.7008], ["O", 0.4338, 0.901, 0.5313], ["Sc", 0.944, 0.5045, 0.3459], ["O", 0.2352, 0.3062, 0.3578], ["O", 0.659, 0.5296, 0.4469], ["O", 0.6157, 0.2722, 0.8642], ["Sc", 0.0497, 0.4235, 0.4604], ["O", 0.8715, 0.7566, 0.4502], ["O", 0.0806, 0.936, 0.3917], ["O", 0.1924, 0.8694, 0.8772], ["O", 0.8725, 0.8, 0.87], ["Sc", 0.8861, 0.118, 0.5121], ["O", 0.2452, 0.6383, 0.6804], ["Sc", 0.5069, 0.104, 0.5042], ["Sc", 0.8494, 0.635, 0.8282], ["O", 0.7781, 0.9603, 0.7824], ["O", 0.8726, 0.3224, 0.4036], ["Sc", 0.5312, 0.3947, 0.5029], ["Sc", 0.7265, 0.796, 0.8224], ["O", 0.1929, 0.1166, 0.4601], ["Sc", 0.8024, 0.3697, 0.844], ["O", 0.8196, 0.5112, 0.5386], ["Sc", 0.9875, 0.9315, 0.4766], ["O", 0.7475, 0.8545, 0.6494], ["O", 0.5488, 0.1313, 0.597], ["O", 0.2074, 0.7306, 0.576], ["O", 0.4795, 0.3464, 0.7942], ["O", 0.2959, 0.7845, 0.7976], ["O", 0.9101, 0.7698, 0.6161], ["Sc", 0.9227, 0.9607, 0.6144], ["O", 0.3834, 0.1162, 0.3674], ["Sc", 0.2137, 0.5356, 0.6027], ["O", 0.7244, 0.2612, 0.7689], ["O", 0.3004, 0.4947, 0.2906], ["Sc", 0.031, 0.0781, 0.7636], ["O", 0.7577, 0.4794, 0.772], ["O", 0.16, 0.3613, 0.6459], ["O", 0.6441, 0.1888, 0.321], ["Ti", 0.8817, 0.429, 0.5828], ["O", 0.9744, 0.2047, 0.7385], ["Sc", 0.3774, 0.5842, 0.4913], ["Sc", 0.2802, 0.7282, 0.3626], ["O", 0.9306, 0.1361, 0.6005], ["O", 0.5788, 0.9193, 0.6242], ["Sc", 0.5043, 0.8664, 0.4589], ["O", 0.0062, 0.7093, 0.7758], ["Sc", 0.1166, 0.6955, 0.835], ["O", 0.3383, 0.0356, 0.7739], ["O", 0.568, 0.7599, 0.4875], ["O", 0.2194, 0.8341, 0.4016], ["O", 0.0998, 0.7811, 0.6764], ["O", 0.9633, 0.3742, 0.2906], ["Sc", 0.538, 0.2019, 0.7811], ["O", 0.541, 0.0325, 0.4273], ["O", 0.4012, 0.4365, 0.8848], ["O", 0.5908, 0.2989, 0.698], ["Sc", 0.5363, 0.0109, 0.3423], ["O", 0.4183, 0.46, 0.5297], ["O", 0.9237, 0.0368, 0.4414], ["H", 0.6563, 0.7476, 0.2462], ["H", 0.1123, 0.7012, 0.2827], ["H", 0.3397, 0.5484, 0.2569], ["H", 0.3138, 0.9193, 0.2933], ["H", 0.6804, 0.5939, 0.9063], ["H", 0.064, 0.1975, 0.8769], ["H", 0.9562, 0.871, 0.8603], ["H", 0.3725, 0.7305, 0.8685]]}, "structure_after_r2scan": {"lattice_angstrom": [[12.271, 0.0, 0.0], [-6.135, 10.627, 0.0], [0.0, 0.0, 22.804]], "sites_fractional": [["Mo", 0.0975, 0.5866, 0.0865], ["Te", 0.7657, 0.2568, 0.0065], ["Te", 0.7637, 0.2531, 0.1661], ["Mo", 0.2619, 0.9201, 0.0862], ["Te", 0.9304, 0.5889, 0.0093], ["Te", 0.9319, 0.5862, 0.1669], ["Mo", 0.0959, 0.0865, 0.0876], ["Te", 0.7669, 0.7543, 0.0092], ["Te", 0.7655, 0.7549, 0.1656], ["Mo", 0.2615, 0.4171, 0.0854], ["Te", 0.9295, 0.0864, 0.008], ["Te", 0.9279, 0.087, 0.1657], ["Mo", 0.4302, 0.7586, 0.0857], ["Te", 0.0964, 0.4201, 0.0064], ["Te", 0.0984, 0.4195, 0.1645], ["Mo", 0.4255, 0.2511, 0.0872], ["Te", 0.0948, 0.9202, 0.0078], ["Te", 0.0989, 0.922, 0.1672], ["Mo", 0.5987, 0.5884, 0.0871], ["Te", 0.2598, 0.2503, 0.0071], ["Te", 0.2617, 0.2535, 0.1667], ["Mo", 0.7613, 0.9199, 0.0866], ["Te", 0.4302, 0.5889, 0.0093], ["Te", 0.4285, 0.5881, 0.1618], ["Mo", 0.5982, 0.0905, 0.0854], ["Te", 0.2614, 0.7541, 0.0067], ["Te", 0.2631, 0.7541, 0.1649], ["Mo", 0.7652, 0.4198, 0.0877], ["Te", 0.4282, 0.0866, 0.0071], ["Te", 0.43, 0.0866, 0.1652], ["Mo", 0.9326, 0.7549, 0.0887], ["Te", 0.5955, 0.4182, 0.0113], ["Te", 0.5958, 0.419, 0.1659], ["Mo", 0.9296, 0.2545, 0.0863], ["Te", 0.5976, 0.9232, 0.0063], ["Te", 0.5963, 0.9246, 0.1648], ["Sc", 0.2293, 0.9738, 0.6737], ["O", 0.6415, 0.5884, 0.6713], ["Sc", 0.7144, 0.7301, 0.4748], ["O", 0.2881, 0.1592, 0.635], ["O", 0.4267, 0.2285, 0.5374], ["Sc", 0.9589, 0.2745, 0.659], ["O", 0.9012, 0.2837, 0.8394], ["O", 0.7551, 0.4492, 0.3722], ["O", 0.5446, 0.446, 0.3419], ["O", 0.6806, 0.545, 0.8729], ["O", 0.6162, 0.7391, 0.8954], ["Sc", 0.0278, 0.7594, 0.4028], ["O", 0.1242, 0.6557, 0.3131], ["Sc", 0.2441, 0.0876, 0.5409], ["O", 0.9091, 0.6648, 0.3356], ["O", 0.4791, 0.8103, 0.7298], ["O", 0.2198, 0.9391, 0.5897], ["Sc", 0.0643, 0.3748, 0.7919], ["O", 0.0285, 0.9708, 0.6965], ["O", 0.6077, 0.2988, 0.4576], ["Sc", 0.304, 0.3289, 0.8128], ["O", 0.8201, 0.9084, 0.5295], ["Ti", 0.2451, 0.0253, 0.8381], ["O", 0.7941, 0.2998, 0.6321], ["Ti", 0.2605, 0.0262, 0.4067], ["Sc", 0.5795, 0.2975, 0.3665], ["O", 0.9477, 0.5603, 0.8688], ["Sc", 0.828, 0.2181, 0.3403], ["O", 0.0848, 0.8235, 0.4957], ["O", 0.0242, 0.2399, 0.3392], ["Sc", 0.8027, 0.4469, 0.4599], ["O", 0.9872, 0.5762, 0.4309], ["Sc", 0.3779, 0.8161, 0.6158], ["O", 0.662, 0.6758, 0.5629], ["O", 0.0593, 0.0319, 0.5521], ["O", 0.3311, 0.0203, 0.4804], ["O", 0.0329, 0.4776, 0.6219], ["O", 0.3724, 0.8879, 0.3009], ["O", 0.945, 0.406, 0.7262], ["Sc", 0.5161, 0.3547, 0.8804], ["O", 0.5859, 0.7585, 0.2685], ["O", 0.5695, 0.0452, 0.7817], ["Sc", 0.0987, 0.1934, 0.4129], ["O", 0.8652, 0.543, 0.6645], ["Ti", 0.4209, 0.923, 0.7517], ["O", 0.8879, 0.3738, 0.5178], ["O", 0.3587, 0.6677, 0.86], ["Ti", 0.254, 0.2815, 0.6672], ["O", 0.2151, 0.2144, 0.7406], ["O", 0.5491, 0.6404, 0.7916], ["Ti", 0.7788, 0.3895, 0.7096], ["Sc", 0.791, 0.1445, 0.7779], ["Ti", 0.6369, 0.8448, 0.339], ["O", 0.1984, 0.5078, 0.5145], ["O", 0.3742, 0.9396, 0.6758], ["O", 0.1395, 0.4929, 0.3778], ["O", 0.7137, 0.075, 0.5358], ["Ti", 0.4787, 0.6139, 0.8644], ["O", 0.7909, 0.7155, 0.7656], ["O", 0.7123, 0.0177, 0.3338], ["O", 0.4125, 0.5483, 0.4093], ["Sc", 0.3184, 0.6424, 0.7606], ["O", 0.7529, 0.1074, 0.6885], ["Sc", 0.7609, 0.6075, 0.6056], ["O", 0.6091, 0.4338, 0.5809], ["O", 0.2682, 0.4578, 0.7796], ["Sc", 0.663, 0.9179, 0.7035], ["Sc", 0.945, 0.7791, 0.7081], ["O", 0.4172, 0.6626, 0.5942], ["O", 0.4935, 0.8321, 0.3691], ["O", 0.3389, 0.1873, 0.8685], ["Ti", 0.3928, 0.4438, 0.3523], ["O", 0.0907, 0.0007, 0.8205], ["Sc", 0.624, 0.5334, 0.7512], ["O", 0.6849, 0.7519, 0.3808], ["Sc", 0.0631, 0.7647, 0.5809], ["Sc", 0.7385, 0.6072, 0.3702], ["Sc", 0.4938, 0.2727, 0.6225], ["Ti", 0.1027, 0.3978, 0.3139], ["Sc", 0.2575, 0.8269, 0.4955], ["O", 0.111, 0.242, 0.8381], ["O", 0.13, 0.567, 0.7863], ["O", 0.4129, 0.3996, 0.6645], ["O", 0.0418, 0.269, 0.4738], ["Sc", 0.6533, 0.8426, 0.5726], ["Sc", 0.5016, 0.5522, 0.6075], ["O", 0.3319, 0.7288, 0.4516], ["Ti", 0.6808, 0.109, 0.6096], ["Sc", 0.0672, 0.6009, 0.7057], ["O", 0.4347, 0.9089, 0.5341], ["Sc", 0.9388, 0.5122, 0.3465], ["O", 0.2766, 0.2961, 0.374], ["O", 0.6786, 0.5481, 0.457], ["O", 0.6215, 0.2798, 0.8631], ["Sc", 0.0446, 0.4303, 0.4595], ["O", 0.8758, 0.7642, 0.4375], ["O", 0.0956, 0.9454, 0.3819], ["O", 0.2073, 0.8837, 0.8761], ["O", 0.8792, 0.8102, 0.8715], ["Sc", 0.8977, 0.1126, 0.5129], ["O", 0.2437, 0.6408, 0.6801], ["Sc", 0.5159, 0.1246, 0.5029], ["Sc", 0.8633, 0.6464, 0.8311], ["O", 0.78, 0.966, 0.7826], ["O", 0.8756, 0.3377, 0.4044], ["Sc", 0.5297, 0.4034, 0.5015], ["Sc", 0.7322, 0.8026, 0.8234], ["O", 0.1923, 0.1103, 0.4565], ["Sc", 0.8091, 0.38, 0.8436], ["O", 0.8718, 0.5697, 0.5477], ["Sc", 0.9994, 0.9401, 0.4712], ["O", 0.7505, 0.8686, 0.6491], ["O", 0.5631, 0.1527, 0.5931], ["O", 0.2041, 0.7137, 0.5713], ["O", 0.4896, 0.3608, 0.7922], ["O", 0.2961, 0.7963, 0.7918], ["O", 0.9152, 0.7815, 0.6179], ["Sc", 0.9297, 0.9617, 0.6138], ["O", 0.407, 0.1182, 0.3635], ["Sc", 0.2127, 0.5373, 0.6001], ["O", 0.7297, 0.2681, 0.77], ["O", 0.287, 0.4685, 0.2904], ["Sc", 0.0361, 0.0858, 0.7645], ["O", 0.769, 0.4876, 0.7755], ["O", 0.1604, 0.3528, 0.6415], ["O", 0.6559, 0.2064, 0.3243], ["Ti", 0.8889, 0.4458, 0.5862], ["O", 0.9784, 0.2115, 0.7397], ["Sc", 0.3789, 0.5941, 0.4886], ["Sc", 0.2882, 0.7367, 0.3647], ["O", 0.9225, 0.1351, 0.6029], ["O", 0.5794, 0.932, 0.6256], ["Sc", 0.5105, 0.8794, 0.4613], ["O", 0.0178, 0.7183, 0.7771], ["Sc", 0.1284, 0.7055, 0.8376], ["O", 0.3455, 0.0463, 0.7695], ["O", 0.5689, 0.768, 0.4906], ["O", 0.2319, 0.8467, 0.4024], ["O", 0.1009, 0.7793, 0.674], ["O", 0.9515, 0.3827, 0.2905], ["Sc", 0.5423, 0.2096, 0.78], ["O", 0.5581, 0.0494, 0.4315], ["O", 0.4107, 0.4469, 0.8839], ["O", 0.6, 0.3079, 0.698], ["Sc", 0.5314, 0.0288, 0.346], ["O", 0.4227, 0.4726, 0.5301], ["O", 0.9351, 0.0444, 0.4368], ["H", 0.6181, 0.7026, 0.2602], ["H", 0.1147, 0.7093, 0.2851], ["H", 0.3293, 0.5259, 0.2578], ["H", 0.3172, 0.9154, 0.2853], ["H", 0.6825, 0.6009, 0.9035], ["H", 0.0779, 0.2106, 0.8766], ["H", 0.9622, 0.8816, 0.8609], ["H", 0.3884, 0.7554, 0.8682]]}, "definitions": "The barrier for holes is the channel's valence edge less the insulator's, and that for electrons is the insulator's conduction edge less the channel's. By our own rule, the glass's valence edge passes over one filled level for every 20 anions, which in oxides usually puts it 0.2 to 0.7 eV under the highest, and with nitrogen can put it further. Its conduction edge passes over up to as many empty levels that are spread over fewer than ten atoms.", "run_times": ["r²SCAN and HSE06 on the channel in our DFT code, 2 runs (3 to 12 atoms): 17 to 235 s each on 16 vCPUs (AMD EPYC, Intel Xeon).", "melt, quench and vibrations of the glass with PET-MAD, 6 runs (104 atoms): 1,713 to 5,032 s each on 4 vCPUs (AMD EPYC).", "r²SCAN relaxation of the glass in our DFT code, 6 runs (104 atoms): 136 to 363 s each on 16 vCPUs (AMD EPYC).", "levels of the glass in our DFT code, once with HSE06 and twice with dielectric-dependent PBE0, 6 runs (104 atoms): 237 to 515 s each on 16 vCPUs (AMD EPYC, Intel Xeon).", "melt and quench of the film with PET-MAD, 16 runs (155 atoms): 1,728 to 3,609 s each on 4 vCPUs (AMD EPYC).", "relaxation of the sheet on the film with PET-MAD and D3, 16 runs (191 atoms): 370 to 751 s each on 4 vCPUs (AMD EPYC, Intel Xeon).", "r²SCAN+rVV10 relaxation of the stack in our DFT code, 16 runs (191 atoms): 115 to 387 s each on 16 vCPUs (AMD EPYC, Intel Xeon)."]}